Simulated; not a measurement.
{"formula": "As2TeSe2", "space_group": "R-3m", "property": "Seebeck coefficient against doping and temperature", "of": {"carriers": "electrons"}, "method": {"name": "Boltzmann equation at a constant relaxation time, on HSE06's bands with spin–orbit coupling, as our own script fitted them to its levels and r²SCAN's", "program": "The DFT code and BoltzTraP2 26.3.1", "known_error": "In our tests on 16 doped crystals with gaps under 1 eV in r²SCAN, it missed 66 measured coefficients by 20 μV/K in the median, and nine in ten by under 70. Our checks add no k-points between the lines that a note describes, so a value can occasionally be off by several times what they show, above all where many bands cross near an edge, as in a supercell."}, "notes": ["The undoped values hang on the gap, and the coefficient above all on the assumption that electrons and holes have the same relaxation time. At 300 K they hold only for a perfect crystal, since a real one's defects can outnumber so few carriers.", "Each mass is that of one parabolic band with as many electrons and the same conductivity or Seebeck coefficient. Those are of the electrons alone, and count the undoped crystal's own among them.", "The values without an axis are for grains of all orientations side by side.", "While one sign of carrier conducts, the coefficient depends on how the relaxation time changes with energy, and not on its length. The second set of values has scattering in proportion to the density of states, which in doped crystals missed measurements by more, nearly always falling short, and sometimes had the wrong sign.", "Doping only moves the Fermi level in the static crystal's bands, which is crude at 10²¹ per cm³. Phonon drag and polarons are left out, and whether the crystal can be so doped or so heated isn't calculated."], "caution": "Some of these results are doubtful; see the notes after them.", "values": {"net_doping_per_cm3": [1e+18, 1e+19, 1e+20, 1e+21], "seebeck_coefficient_microvolt_per_K": {"300 K": [-346, -165, -72, -31], "600 K": [-430, -282, -147, -67], "900 K": [-205, -321, -212, -102]}, "seebeck_coefficient_with_scattering_by_density_of_states_microvolt_per_K": {"300 K": [-288, -106, 11, -24], "600 K": [-368, -186, -30, -24], "900 K": [-284, -238, -81, -23]}, "seebeck_coefficient_by_axis_microvolt_per_K": {"a": {"300 K": [-347, -165, -72, -32], "600 K": [-438, -283, -148, -66], "900 K": [-234, -328, -212, -100]}, "c": {"300 K": [-341, -160, -73, -30], "600 K": [-395, -278, -145, -69], "900 K": [-91, -287, -210, -110]}}, "conductivity_over_relaxation_time_1e18_per_ohm_m_s": {"300 K": [0.28, 2.6, 17, 88], "600 K": [0.23, 2.0, 15, 86], "900 K": [0.89, 1.8, 13, 83]}, "conductivity_over_relaxation_time_by_axis_1e18_per_ohm_m_s": {"a": {"300 K": [0.34, 3.2, 21, 110], "600 K": [0.28, 2.5, 19, 110], "900 K": [1.1, 2.2, 16, 100]}, "c": {"300 K": [0.15, 1.4, 8.8, 42], "600 K": [0.12, 1.0, 7.7, 42], "900 K": [0.54, 0.94, 6.5, 42]}}, "undoped_seebeck_coefficient_microvolt_per_K": {"300 K": -454, "600 K": -244, "900 K": -166}, "undoped_seebeck_coefficient_with_scattering_by_density_of_states_microvolt_per_K": {"300 K": -835, "600 K": -429, "900 K": -284}, "undoped_seebeck_coefficient_by_axis_microvolt_per_K": {"a": {"300 K": -567, "600 K": -296, "900 K": -199}, "c": {"300 K": -88, "600 K": -57, "900 K": -43}}, "undoped_conductivity_over_relaxation_time_1e18_per_ohm_m_s": {"300 K": 0.00021, "600 K": 0.086, "900 K": 0.84}, "undoped_conductivity_over_relaxation_time_by_axis_1e18_per_ohm_m_s": {"a": {"300 K": 0.00024, "600 K": 0.1, "900 K": 0.99}, "c": {"300 K": 0.00015, "600 K": 0.057, "900 K": 0.53}}, "undoped_carriers_of_each_sign_per_cm3": {"300 K": 550000000000000.0, "600 K": 3.1e+17, "900 K": 4e+18}, "fermi_level_above_the_conduction_band_bottom_eV": {"300 K": [-0.04, 0.04, 0.17, 0.39], "600 K": [-0.14, -0.02, 0.14, 0.39], "900 K": [-0.18, -0.11, 0.08, 0.37]}, "conductivity_mass_in_electron_masses": {"300 K": [0.1, 0.11, 0.17, 0.32], "600 K": [0.14, 0.14, 0.19, 0.33], "900 K": [0.19, 0.19, 0.22, 0.34]}, "seebeck_mass_in_electron_masses": {"300 K": [0.32, 0.32, 0.53, 1.0], "600 K": [0.42, 0.44, 0.64, 1.1], "900 K": [0.62, 0.63, 0.77, 1.2]}, "highest_power_factor_over_relaxation_time_1e10_W_per_m_K2_s": {"300 K": 15, "600 K": 44, "900 K": 86}, "doping_at_that_power_factor_per_cm3": {"300 K": 4e+20, "600 K": 4e+20, "900 K": 1e+21}, "seebeck_coefficient_at_that_power_factor_microvolt_per_K": {"300 K": -60, "600 K": -98, "900 K": -102}, "with_a_coefficient_of_at_least_100_microvolt_per_K": {"highest_power_factor_over_relaxation_time_1e10_W_per_m_K2_s": {"300 K": 7.2, "600 K": 44}, "doping_at_that_power_factor_per_cm3": {"300 K": 2e+19, "600 K": 4e+20}, "seebeck_coefficient_at_that_power_factor_microvolt_per_K": {"300 K": -133, "600 K": -100}}, "gap_of_these_bands_eV": 0.52}, "structure": {"cell": {"a": 3.872, "c": 28.462}, "sites": [["As", "6c", 0, 0, 0.4009], ["Te", "3a", 0, 0, 0], ["Se", "6c", 0, 0, 0.2161]], "relaxed_in": "r²SCAN+rVV10", "starting_structure": "a calculated one from the Alexandria database"}, "ground_state": {"method": "r²SCAN+rVV10", "program": "dft", "energy_above_hull_meV_per_atom": 72, "magnetic_order": "none"}, "notes_on_the_results": {"notes": ["The bands are r²SCAN's, corrected by a fit to HSE06's own levels at 42 k-points. Near the edges the fit misses a point that is left out of it by about 6 meV, on average.", "The bands have a gap of 0.52 eV, against a gap of 0.31 eV in r²SCAN with spin–orbit coupling.", "Within 0.3 eV of their bottom, the conduction bands have minima at a point near k = (0, 0.1, 1.18) (6 valleys), at Γ (one valley, 0.19 eV higher) and at a point near k = (0.12, 0.12, 0) (6 valleys, 0.20 eV higher). Here k is in the reciprocal axes of the conventional cell. Valleys with a barrier of under 15 meV between them count as one. Where two bands cross, the interpolation can make the crossing look like a valley.", "The sums count the calculated bands' states within 1.2 eV of the band edges, with BoltzTraP2's limit on the Fermi function's argument (fd._FD_XMAX) set to 60. For the second set, our script finds the mean squared velocity at each energy in bins of 0.005 meV, on up to eight randomly shifted k-meshes.", "BoltzTraP2 interpolated the bands from 1,589 k-points that symmetry leaves distinct, and misses further points near the edges by about 1 meV. The crystal's lattice planes lie up to 9.5 Å apart, so each k-point near a band edge was put on a line of 12 across the zone, at right angles to those planes. As a check, the sums were repeated with lines of half as many, and with a Fourier series that is smoother from one line to the next, each time with other random shifts. That changes the given tables of Seebeck coefficients and conductivities by 4% or less, with a coefficient's size taken as at least 86 μV/K and at most 500.", "The undoped crystal's own electrons and holes change the coefficient by 10 μV/K or more up to 10¹⁸ per cm³ at 600 K and up to 10¹⁹ at 900 K, and the second set's often at heavier doping and lower temperature too. Those values hang on the gap, and on giving electrons and holes the same relaxation time.", "The highest power factor is sought among the dopings of 10¹⁷ to 10²¹ per cm³ that give the coefficient the carriers' own sign, and leave the Fermi level within 0.5 eV of the gap. At 900 K it is still rising at one of those limits. At 300 and 600 K its coefficient is under 100 μV/K in size, so the carriers' own conduction of heat would leave a poor thermoelectric.", "The remaining notes are on the crystal's structure and ground state.", "Another structure of this formula, one built by analogy with a form of Sb₂TeSe₂, in space group R3m, lies 51 meV per atom below the crystal.", "In r²SCAN+rVV10, a gap as narrow as this crystal's is often half the real one, or less."]}, "run_times": {"this_property": ["r²SCAN single point, 2 runs (5 atoms): 7 s (100 k-points) and 11 s (432 k-points) on 4 vCPUs (AMD EPYC).", "r²SCAN single point with band energies, 4 runs (5 atoms, 242 k-points): from 9 s (bands at 58 k-points) to 14 s (bands at 106 k-points) on 4 vCPUs (AMD EPYC), summing to 41 s.", "r²SCAN+SOC single point with band energies, 6 runs (5 atoms, 169 k-points): from 8 s (bands at 49 k-points) to 12 s (bands at 129 k-points) on 16 vCPUs (AMD EPYC), summing to 60 s.", "r²SCAN+SOC single point with band energies, 2 runs (5 atoms, 169 k-points): 12 s (bands at 8 k-points) and 21 s (bands at 24 k-points) on 4 vCPUs (Intel Xeon).", "Gaussian-process model of a hybrid's correction to the bands, 3 runs: 1 to 2 s each on 4 vCPUs (AMD EPYC), summing to 5 s.", "HSE06+SOC single point with band energies, 2 runs (5 atoms, 49 k-points, light settings): 54 s (bands at 19 k-points) and 79 s (bands at 15 k-points) on 16 vCPUs (AMD EPYC).", "r²SCAN+SOC single point with band energies, 6 runs (5 atoms, 169 k-points): from 18 s to 1.8 min (both of those: bands at 179 k-points) on 16 vCPUs (Intel Xeon), summing to 6.0 min.", "BoltzTraP2, band interpolation and Boltzmann transport, 3 runs (5 atoms, 6 bands): from 58 s to 2.0 min (both of those: 1,589 irreducible k-points) on 4 vCPUs, summing to 4.8 min.", "BoltzTraP2, band interpolation and search for valleys (5 atoms, 6 bands, 519 irreducible k-points): 34 s on 4 vCPUs (AMD EPYC).", "Together these used 2.9 vCPU-hours."]}}